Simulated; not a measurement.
{"formula": "K2Na4Be2O5", "space_group": "P4_2/mnm", "property": "point defect", "of": {"defect": "Be vacancy"}, "method": {"name": "r²SCAN supercell at one k-point, searched from several starting structures in PBEsol, corrected for its size, and set against HSE06's band edges", "program": "VASP 6.6.1, with our DFT code for the band edges and the permittivity, and pydefect 0.10.1 for the correction", "known_error": "This sort of defect wasn't checked systematically, but donors' levels deeper than 0.1 eV were 0.4 eV from measured ones on average, and anion vacancies' 0.6 eV, and localised holes were up to 0.8 eV too deep; formation energies were 0.5 eV off for Schottky and Frenkel pairs, nearly all in halides, and a like calculation of neutral oxygen vacancies was 0.8 eV off."}, "notes": ["Charges from +2 to −2 were calculated, in a supercell of 104 atoms whose images lie 11.8 Å apart. There, at one mean-value k-point, away from Γ, VASP relaxed 28 defect structures with PBEsol, and then, with r²SCAN, the best at each charge that the defect held. A relaxation stops, often at its first step in the second functional, once it is predicted to gain under 4 meV more in the first or 8 meV in the second, and that gain is counted. One that runs out of steps may have up to 50 meV left. The size correction (after Kumagai and Oba) uses a static permittivity of 6.4 to 7.3 by axis.", "The remaining notes are on the crystal's structure and ground state.", "The gap in r²SCAN is typically 20 to 30% too narrow, by our tests."], "caution": "Some of these results are doubtful; see the notes after them.", "values": {"host_band_gap_eV": 4.14, "stable_charges": null, "transition_levels": [{"charges": "+2/+1", "above_valence_band_eV": 0.56, "below_conduction_band_eV": 3.58}, {"charges": "+1/0", "above_valence_band_eV": null, "below_conduction_band_eV": null}, {"charges": "0/-1", "above_valence_band_eV": null, "below_conduction_band_eV": null}, {"charges": "-1/-2", "above_valence_band_eV": 3.02, "below_conduction_band_eV": 1.13, "kind": "hole localised at the defect"}], "formation_energy_with_fermi_level_at_valence_band_top_eV": {"+2": 0.61, "+1": 1.18, "0": null, "-1": 3.46, "-2": 6.47}, "formation_energy_with_fermi_level_in_mid_gap_eV": 1.39, "growth_for_these_energies": {"favours_the_defect": "most", "chemical_potentials_from_elements_at_0_K_eV": {"Be": -5.55}, "in_equilibrium_with": ["O₂ gas at 1000 K and 1 bar", "solid K₂O₂ from the Materials Project", "solid Na₂O from the Materials Project"]}, "opposite_growth": {"chemical_potentials_from_elements_at_0_K_eV": {"Be": -1.68}, "in_equilibrium_with": ["elemental K", "solid Na₂BeO₂ from the Materials Project", "solid KNa₅Be₈O₁₁ (structure by analogy)"], "adds_to_formation_energy_eV": 3.88}, "unpaired_electrons": {"+2": 0, "+1": 1, "0": 0, "-1": 1, "-2": 0}, "capture_of_a_carrier": {"charge_before": -1, "captures": "electron", "zero_phonon_line_eV": 1.13, "relaxation_energy_eV": 0.93, "mean_phonon_energy_meV": 45, "huang_rhys_factor": 20.6, "classical_barrier_to_nonradiative_capture_eV": 0.01, "emission_peak_if_radiative_eV": null, "emission_width_at_300_K_eV": null}}, "structure": {"cell": {"a": 5.923, "c": 9.948}, "sites": [["K", "4f", 0.32, 0.32, 0], ["Na", "4d", 0, 0.5, 0.25], ["Na", "4e", 0, 0, 0.2256], ["Be", "4g", 0.1873, 0.8127, 0], ["O", "2a", 0, 0, 0], ["O", "8j", 0.2257, 0.2257, 0.3619]], "relaxed_in": "r²SCAN", "starting_structure": "a calculated one from the Materials Project"}, "ground_state": {"method": "r²SCAN", "program": "our DFT code", "energy_above_hull_meV_per_atom": 0, "magnetic_order": "none"}, "notes_on_the_results": {"notes": ["Aligned by the mean electrostatic potential, HSE06's valence-band top lies 0.80 eV below r²SCAN's, and its conduction-band bottom 0.18 eV above r²SCAN's, whose gap is 3.17 eV with the supercell's settings. Unless it is said below, a deep level stays put while those edges move, so its depth changes by that edge's shift.", "The charges' crossing (+1/−2) lies 1.77 eV above the valence-band top. At the level (−1/−2) the hole is localised on a single O (one with 3 K and 4 Na neighbours). Its energy is taken from the orbital that it empties, in the distorted cell with that orbital filled, since r²SCAN would spread it out, and moves with the valence-band top from r²SCAN to HSE06.", "At a charge of −2, its 3 nearest O (at first 1.56 Å away) move about 0.45 Å outwards. At a charge of +1, with one unpaired electron and 87% of the atoms' spin on two O, one O atom nearby moves 1.5 Å, into the empty site, and then has 1 O at 1.46 Å. At a charge of +2, one O atom nearby moves 1.3 Å, into the empty site, and then has 2 O at 1.48 Å. At a charge of −1 the defect has the localised hole. 82% of its orbital is on one O, with 7% on another O nearby. The first O's 4 bonds to Na, of 2.14 to 2.23 Å, lengthen by between 0.04 and 0.12 Å, and its 3 bonds to K, of 2.74 to 2.97 Å, lengthen by 0.14 Å.", "At a charge of 0 it or the atoms near it can rearrange, but the best such structure that was found misses being stable by 0.55 eV where it comes nearest: one O atom nearby moves 1.0 Å, and then has 1 O at 1.54 Å, while one other O atom moves 0.6 Å away from the site.", "At a charge of −1 the defect can capture an electron from the conduction-band bottom, which frees 1.13 eV. The atoms then move, by 2.9 amu^½ Å in mass-weighted distance, and give 0.93 eV to phonons, so the emission peaks at 0.20 eV. Of that relaxation, 0.43 eV is the correction for the cell's size, mostly for the ions' polarisation beyond it. The motion and its forces are only those within the cell. By the forces that set off that motion, the phonons' mean energy is 45 meV, and so the Huang–Rhys factor is 21. That makes the band 0.48 eV wide at half its height in the cold, and 0.58 eV at 300 K. The two states' parabolas cross 0.01 eV up, which is the classical barrier to capture without light. Any error in HSE06's gap passes into these energies. Stiff modes rule the phonons' mean energy, so the Huang–Rhys factor is a lower bound. By these energies so much of what the capture frees goes to phonons that it would hardly give light, so its peak and width are only for information. In our tests in GaN, this method's emission peaks were 0.15 to 0.9 eV too low.", "At a charge of +2 at least one starting structure didn't settle, or rearranged the whole cell, and is left out. At a charge of 0 or above, the vacancy's holes can bond the anions around it in many ways. So further starting structures brought those anions together, or moved one towards the empty site. The most promising new structures, if any, were also relaxed in r²SCAN, and count where it finds them clearly lower. A still lower one isn't ruled out.", "The closed shell at a charge of 0 came out unstable beside a stable open one, from whose structure it wasn't started. So a lower form or spin of it may have been missed, and its energy and levels aren't settled. By this method a hole also traps itself in the perfect crystal, by 0.70 eV, so no more than the rest of its depth binds it to the defect.", "These numbers aren't settled, and are only for information. The charges that came out stable are +2, +1, −1 and −2. With the Fermi level at the valence-band top, the formation energy came out at 2.87 eV at a charge of 0. Counted from the valence-band top, the runs put the level (+1/−1) at 1.14 eV.", "O₂ is taken as no richer than at 1000 K and 1 bar, and all else is at 0 K. With the Fermi level less than 0.91 eV below the conduction-band bottom its energy is below zero, so it would form until it had pushed the Fermi level back.", "The level (+2/+1) lies inside r²SCAN's own valence band, and would leave the gap if it moved with that edge to HSE06's. By this method, the last hole at a charge of +2 is bound hardly more deeply, if at all, than one that traps itself in the perfect crystal, which gains 0.70 eV with its self-interaction avoided. So it may belong or pass to the host, and that charge may not be stable. Only the nearest neighbours are listed, so longer bonds may be left out. HSE06 often makes so wide a gap too narrow, by a few tenths of an eV or, in the widest, by over 2 eV, so levels may lie further from one edge or both than is given, and one just inside the true gap may be missed. The edges' error also passes into the formation energies of charged states, and of those with a shallow or localised carrier."]}, "run_times": {"this_property": ["Our DFT code, r²SCAN single point (26 atoms, 36 k-points): 16 s on 4 vCPUs (Intel Xeon).", "Our DFT code, HSE06 single point with band energies (26 atoms, 18 k-points, bands at 1 k-point): 33 s on 16 vCPUs (AMD EPYC).", "Our DFT code, r²SCAN single point with band energies (26 atoms, 75 k-points, bands at 4 k-points): 12 s on 4 vCPUs (Intel Xeon).", "Our DFT code, r²SCAN DFPT Γ-point phonons, permittivity and Born charges with their ground state (26 atoms, 36 k-points, further k-points of its own for the field's response): 37 s on 16 vCPUs (AMD EPYC).", "pydefect, finite-size charge corrections, 33 runs: 2 to 5 s each on 4 vCPUs, summing to 87 s.", "Its runs, timed or not, include those on the perfect crystal, and any on an element, but not those behind its hull of competing phases."]}}